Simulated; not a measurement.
{"formula": "Sc2HfNiIr2Al3", "space_group": "Amm2", "property": "electric field gradients and quadrupole couplings", "method": {"name": "r²SCAN", "program": "our DFT code", "known_error": "These runs use's own PAW data, which differ from the ground state's."}, "notes": ["The gradients are for atoms at rest. Vzz is the tensor's principal value of largest size. A coupling is the size of eQVzz/h, for the isotope's tabulated quadrupole moment Q (Stone, IAEA, INDC(NDS)-0833, 2021). A site's number counts its element's sites in the structure's order.", "Spin–orbit coupling is left out, which can move the gradients at and beside Hf and Ir. In our tests it moved some heavy elements' by next to nothing, and Bi's in Bi₂Se₃ by over half."], "caution": "Some of these results are doubtful; see the notes after them.", "values": {"sites": {"Sc": {"Vzz_1e21_V_per_m2": 2.48, "asymmetry": 0.35, "isotope": "45Sc", "quadrupole_coupling_size_MHz": 13.2, "highest_NQR_line_MHz": 2.8}, "Hf": {"Vzz_1e21_V_per_m2": 13.0, "asymmetry": 0.84, "isotope": "177Hf", "quadrupole_coupling_size_MHz": 1062, "highest_NQR_line_MHz": 210}, "Ni": {"Vzz_1e21_V_per_m2": 2.82, "asymmetry": 0.4, "isotope": "61Ni", "quadrupole_coupling_size_MHz": 11.0, "highest_NQR_line_MHz": 5.66}, "Ir": {"Vzz_1e21_V_per_m2": 31.8, "asymmetry": 0.14, "Vzz_axis": "along a", "isotope": "191Ir", "quadrupole_coupling_size_MHz": 627, "highest_NQR_line_MHz": 315}, "Al1": {"Vzz_1e21_V_per_m2": -0.92, "asymmetry": 0.66, "isotope": "27Al", "quadrupole_coupling_size_MHz": 3.27, "highest_NQR_line_MHz": 0.915}, "Al2": {"Vzz_1e21_V_per_m2": 0.65, "asymmetry": 0.82, "isotope": "27Al", "quadrupole_coupling_size_MHz": 2.29, "highest_NQR_line_MHz": 0.624}}}, "structure": {"cell": {"a": 3.544, "b": 11.952, "c": 7.014}, "sites": [["Sc", "4d", 0, 0.2036, 0], ["Hf", "2a", 0, 0, 0.3931], ["Ni", "2a", 0, 0, 0.7897], ["Ir", "4e", 0.5, 0.1627, 0.2978], ["Al", "2b", 0.5, 0, 0.0373], ["Al", "4e", 0.5, 0.124, 0.6758]], "relaxed_in": "r²SCAN", "starting_structure": "a calculated one from the Open Quantum Materials Database"}, "ground_state": {"method": "r²SCAN", "program": "our DFT code", "energy_above_hull_meV_per_atom": 60, "magnetic_order": "none"}, "notes_on_the_results": {"notes": ["By Löwdin's projections in our DFT code, Ir's d orbitals hold 8.14 electrons, and dxy + dx²−y² − (dxz + dyz)/2 − dz² is −0.02, with z along the axis of Vzz. These counts move charge from anions to cations, so they compare only between sites with like neighbours, and to about 0.03 electron. A positive imbalance makes Vzz more positive, but uneven p orbitals, which aren't counted, often outweigh it.", "The gradient at Ir is less sure than the known error says.", "The gradient at Ni is less sure than the known error says. In our repeats of gradients over 0.3 × 10²¹ V/m² that passed our other checks, our DFT code's and VASP's sizes differed by over a quarter at 17 of 48 sites of Ni, against 4% of the sites of most other elements.", "At Sc, Hf, Ni, Al1 and Al2, a coarser mesh of k-points may change the gradient by up to a quarter, or by 0.04 × 10²¹ V/m² where it is small.", "Where the asymmetry is near 1, Vzz's sign and axis say little."]}, "run_times": {"this_property": ["Our DFT code, r²SCAN single point with electric field gradients (9 atoms, 2,688 k-points): 7.5 min on 4 vCPUs (Intel Xeon).", "Our DFT code, r²SCAN single point with electric field gradients on a coarser k-mesh as a check (9 atoms, 1,248 k-points): 3.0 min on 4 vCPUs (Intel Xeon).", "Our DFT code, r²SCAN single point (9 atoms, 600 k-points): 45 s on 4 vCPUs (AMD EPYC).", "Together these used 45 vCPU-minutes."]}}